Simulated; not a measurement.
{"formula": "V4O7", "space_group": "P-1", "property": "relaxed structure and ground state", "method": {"name": "r²SCAN+rVV10", "program": "dft", "in_general": "The crystal is relaxed with density functional theory in a plane-wave PAW code, using r²SCAN+rVV10, with spin. That is r²SCAN, a meta-GGA functional, with the nonlocal rVV10 term for dispersion forces. DFT starts from a learned potential's guess (PET-MAD or PET-OMat) where that lies near the starting structure, and from the starting structure too where the guess goes far. A few collinear magnetic orders are tried wherever a moment survives, and the relaxation keeps the starting symmetry unless such an order lowers it. All this is at 0 K, for perfectly ordered crystals, without zero-point energy, spin–orbit coupling or a Hubbard U.", "caveats": ["The ground state's runs didn't search the filling of the open d or f shell, so a state of lower energy, perhaps with a gap, may have been missed."]}, "structure": {"cell": {"a": 5.528, "b": 6.75, "c": 6.952, "alpha": 64.44, "beta": 70.34, "gamma": 75.22}, "sites": [["V", "2i", 0.1912, 0.0976, 0.2555], ["V", "2i", 0.1852, 0.0932, 0.7588], ["V", "2i", 0.2814, 0.6263, 0.5866], ["V", "2i", 0.2858, 0.6235, 0.0849], ["O", "2i", 0.0253, 0.1727, 0.0199], ["O", "2i", 0.0832, 0.3875, 0.2582], ["O", "2i", 0.1739, 0.7761, 0.2975], ["O", "2i", 0.2048, 0.9456, 0.5649], ["O", "2i", 0.3534, 0.3322, 0.591], ["O", "2i", 0.401, 0.5321, 0.8389], ["O", "2i", 0.4737, 0.8956, 0.863]], "relaxed_in": "r²SCAN+rVV10", "starting_structure": "a measured one from the Crystallography Open Database", "before_relaxation": {"space_group": "P-1", "cell": {"a": 5.514, "b": 6.797, "c": 7.004, "alpha": 63.97, "beta": 70.7, "gamma": 75.46}, "sites": [["V", "2i", 0.1816, 0.0997, 0.2593], ["V", "2i", 0.1856, 0.104, 0.7573], ["V", "2i", 0.2655, 0.6385, 0.5852], ["V", "2i", 0.296, 0.6242, 0.0789], ["O", "2i", 0.0247, 0.1714, 0.0194], ["O", "2i", 0.092, 0.4056, 0.254], ["O", "2i", 0.1695, 0.7746, 0.2974], ["O", "2i", 0.2045, 0.95, 0.5675], ["O", "2i", 0.3571, 0.328, 0.5918], ["O", "2i", 0.3945, 0.5276, 0.8405], ["O", "2i", 0.4582, 0.8896, 0.8714]]}}, "values": {"volume_Å3_per_atom": 9.93, "density_g_per_cm3": 4.8, "formation_energy_eV_per_atom": -2.725, "cohesive_energy_eV_per_atom": 6.33, "band_gap_eV": 0.0, "magnetic_order": "ferromagnetic", "net_spin_moment_μB_per_formula_unit": 6.0, "largest_atomic_spin_moment_μB": 1.28}, "measured": ["Measured at an unlisted temperature: a = 5.514 Å, b = 6.797 Å, c = 7.004 Å, α = 63.97°, β = 70.70° and γ = 75.46° (Marezio et al., Journal of Solid State Chemistry 6, 419, 1973; COD 1528718). The relaxed volume is 1.1% smaller. In the measured cell, the relaxed fractional coordinates put every atom within 0.14 Å of its measured place."], "notes_on_the_results": {"notes": ["Relaxed V₄O₇: space group P-1, 22 atoms in the primitive cell, 9.93 Å³ per atom, 4.80 g/cm³", "Neighbours: V1, V2, V3 and V4 have 6 O at 1.76 to 2.15 Å [VO₆ octahedron, uneven bonds, angles 76 to 108°]. O1 and O4 have 4 V at 1.96 to 2.15 Å. O2, O5, O6 and O7 have 3 V at 1.76 to 2.07 Å. O3 has 4 V at 2.00 to 2.08 Å. The shortest V–V distance is 2.75 Å.", "Formation energy: −2.725 eV per atom, from bcc V (space group Im-3m) and O₂ molecules.", "Magnetism: ferromagnetic, with a net moment of 6.00 μB per formula unit (μ₀M = 0.640 T). The moments within atomic spheres, whose radii are about 0.4 of each atom's shortest bond and so grow with it, are V1 1.00, V2 1.17, V3 1.28, V4 1.25, O2 −0.08, O5 −0.09, O6 −0.10, O7 −0.09 μB.", "This is the lowest state found from 45 collinear starts. On the structure relaxed from parallel spins, rougher runs with fewer k-points give the states these energies in meV per V, by the share of pairs that are opposed: parallel, 0; none of V4–V4 at 2.75 Å, all of V1–V2 at 2.76 Å, none of V3–V3 at 2.81 Å, all of V2–V4 at 2.99 Å, none of V1–V2 at 3.34 Å, none of V2–V3 at 3.39 Å and none of V3–V4 at 3.48 Å, +22; none of V4–V4 at 2.75 Å, none of V1–V2 at 2.76 Å, all of V3–V3 at 2.81 Å, none of V2–V4 at 2.99 Å, none of V1–V2 at 3.34 Å, none of V2–V3 at 3.39 Å and 1/3 of V3–V4 at 3.48 Å, +34; all of V4–V4 at 2.75 Å, none of V1–V2 at 2.76 Å, none of V3–V3 at 2.81 Å, none of V2–V4 at 2.99 Å, none of V1–V2 at 3.34 Å, none of V2–V3 at 3.39 Å and 1/3 of V3–V4 at 3.48 Å, +50. With each relaxed and with the full k-points, the best other state lies 17.1 meV per V higher. The list leaves out further states, from +36 up.", "Band gap (r²SCAN+rVV10): none, so it is a metal. The density of states at the Fermi level, averaged over about 0.1 eV, is 0.35 per eV per atom. Its spin polarisation is 100%, in favour of the majority spin. It is a half-metal: the minority spin has a gap of 3.60 eV, with the Fermi level 2.81 eV above the gap's lower edge."]}, "run_times": {"this_calculation": ["The learned potential PET-OMat, first guess at the structure, which DFT may not use (22 atoms): 8 s on 4 vCPUs (Intel Xeon).", "r²SCAN+rVV10 single point, 55 runs: from 7 s (22 atoms, 100 k-points, light settings) to 3.9 min (44 atoms, 256 k-points, spin-polarised) on 16 vCPUs, summing to 55 min.", "r²SCAN+rVV10 relaxation, 11 runs (spin-polarised): from 3.9 min (44 atoms, 100 k-points, 2 steps) to 24 min (44 atoms, 105 k-points, 15 steps) on 16 vCPUs, summing to 2.7 h.", "r²SCAN+rVV10 single point with band energies, 3 runs (22 atoms, 512 k-points, spin-polarised): from 3.7 min (bands at 53 k-points) to 4.2 min (bands at 267 k-points) on 16 vCPUs (Intel Xeon), summing to 12 min.", "Together these used 60 vCPU-hours."]}}